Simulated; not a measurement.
{"formula": "LaRh2Ga3", "space_group": "Cmcm", "property": "optical response and colour of a metal", "method": {"name": "r²SCAN", "program": "dft", "known_error": "In our tests on 21 metals, its reflectance near 633 nm missed the measured one by 4 percentage points in the median, but by 19 to 28 in copper, TiN and AuAl₂, and in an earlier test by 38 in VN."}, "notes": ["The spectrum is that of independent particles, without local fields or spin–orbit coupling. The free electrons' damping isn't calculated, but taken as 0.1 eV. The transitions between bands are smeared by 0.1 eV, and their lifetimes, which would smooth peaks and dips, are left out.", "A reflectance is a flat surface's at normal incidence, and the colour is that of its mirror reflection in daylight. They and ε are means over polarisations. The film is free-standing and has that mean ε, and the sunlight is AM1.5G. The sphere is far smaller than the wavelength, and a value for a range is a mean over photon energy.", "r²SCAN misplaces the f levels of La, so the transitions from or to them are unreliable.", "The lowest plasmon is taken as the first energy at which ε₁ rises through zero with an ε₂ under 2, or under 5 if that zero is sharp. The strongest peak of energy loss can lie far higher. Over 8 eV ε₁ often grazes zero, so the plasmon can be many eV wide, and another zero could have counted. Its energy hasn't been tested against measurement."], "structure": {"cell": {"a": 9.848, "b": 7.852, "c": 5.648}, "sites": [["La", "4c", 0, 0.1548, 0.25], ["Rh", "8e", 0.2919, 0, 0], ["Ga", "4c", 0, 0.5513, 0.25], ["Ga", "8g", 0.1806, 0.7825, 0.25]], "relaxed_in": "r²SCAN", "starting_structure": "a calculated one from the Alexandria database"}, "values": {"unscreened_plasma_energy_of_free_electrons_eV": 3.97, "least_unscreened_plasma_energy_over_polarisations_eV": 3.66, "polarisation_of_plasmon_and_onset": "along b", "lowest_plasmon_eV": 13.96, "interband_onset_eV": null, "reflectance_percent": {"450 nm": 42, "550 nm": 53, "633 nm": 56, "650 nm": 57}, "permittivity_at_633_nm": {"ε1": -4.2, "ε2": 15}, "interband_ε2": {"0.5 eV": 46, "0.75 eV": 46, "1 eV": 38, "1.25 eV": 30, "1.5 eV": 24, "2 eV": 15, "3 eV": 9.9, "5 eV": 8.4}, "plasmonic_quality_−ε1/ε2_at_633_nm": 0.27, "colour_CIELAB": {"L*": 77, "a*": -1, "b*": 10, "C*": 10}, "sunlight_absorbed_by_an_opaque_piece_percent": 42, "daylight_through_a_10_nm_film_percent": 32, "width_of_hyperbolic_range_eV": 0.0, "absorption_of_a_small_sphere_in_water_um2_per_um3": {"400 to 700 nm": 20, "700 to 1350 nm": 5.2}, "mean_interband_ε2_from_800_to_2500_nm": 36}, "ground_state": {"method": "r²SCAN", "program": "dft", "energy_above_hull_meV_per_atom": 12, "magnetic_order": "none"}, "notes_on_the_results": {"notes": ["The free electrons' plasma energy is 3.97 eV (3.8 along a, 4.4 along b and 3.7 along c). The plasmon is given for light polarised along b, where the crystal conducts best. That polarisation's ε₁ first rises through zero at 2.94 eV, but with an ε₂ of 8.6 that is too damped to count as a plasmon. The lowest zero that is sharp, or has little loss, is the plasmon at 13.96 eV.", "For light polarised along b, the ε₂ of the transitions between bands is already over 1 at 0.3 eV, the lowest energy that is looked at, so no onset is given. A clear window, in which it stays under 1 just above the plasmon, is looked for only where the plasmon lies under 5 eV.", "At 633 nm, by axis, ε is −5.9 + 19i along a, −7.4 + 14i along b and 0.72 + 14i along c. Depending on the polarisation, it reflects 59% along a, 61% along b and 47% along c, a contrast of 14 points.", "The absorption of a small sphere of it in water has no strong, clear peak between 0.5 and 5 eV, but rises to 56 μm² per μm³ by 5 eV. The sphere's plasmon needs ε₁ near −3.5 and a small ε₂.", "From 1.86 eV to 3.89 eV, ε₁ is negative for one polarisation and positive for another, and that is the widest of several such stretches. But to count as hyperbolic it has to be larger in size than ε₂ in both, and no such range is 0.05 eV wide. Within that stretch it comes nearest at 2.61 eV, where ε is −2.5 + 12i along a, −2.9 + 9.5i along b and 2.7 + 8.9i along c."]}, "run_times": {"this_property": ["r²SCAN single point with independent-particle optics (12 atoms, 288 k-points, 144-point k-mesh for the optics, 194 bands, k·p interpolation between the k-points): 2.6 min on 4 vCPUs (AMD EPYC)."]}}